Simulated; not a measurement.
{"material": "TiS on AlGaN₂(10-10)", "family": "contacts to nitride semiconductors", "design": {"semiconductor": "AlGaN2", "face": "(10-10)", "contact": "TiS"}, "name": "TiS on AlGaN₂(10-10)", "semiconductor": "AlGaN2", "semiconductor_face": "(10-10)", "contact": "TiS", "contact_structure": "relaxed from COD 9008918", "contact_space_group": "P6_3/mmc", "spin": "none, so any magnetic order is left out", "terminating_element": null, "segregated_element": null, "method": "Periodic cells of alternating semiconductor and contact, each with two interfaces and its own orientation of the contact, which takes the strain. The learned potential PET-MAD chose each cell's endings and arrangement. Our DFT code then relaxed all but the semiconductor's middle in r²SCAN (PAW, 480 eV). A barrier joins r²SCAN's Fermi level to the bulk's HSE06 band edges through the electrostatic potential in that middle, with spin–orbit coupling in the valence edge. It is the named face's, and the interface energy is the mean of that face's and the opposite one's. The interface energy is against the bulk semiconductor and the strained contact, whose strain energy is the learned potential's, at the chemical potentials given, which are in the middle of any range that is left free, and against the pure element for any added atoms. That with no reservoir has each cell at the potentials that favour it least, of those that the two crystals allow with the difference between the two mixed elements held as given. A relaxation has settled once its forces are under 0.12 eV/Å and the next step promises under 0.03 eV, or once they are under 0.35 eV/Å and two steps have gained under 0.03 eV.", "check_against_measurements": {"summary": "This method failed its comparison with measurements on such contacts. Against published electron barriers of 13 contacts on GaN and AlN, it was 1.16 eV off (root mean square), though studies of n-type and p-type layers differ by more than that among themselves. Within one study, the difference between two contacts was 1.00 eV off, which is worse than the 0.42 eV of predicting none. AlGaN₂, BN, most compounds and interface energies are unchecked. That comparison came before the search was made to favour stoichiometric faces, and a rerun of most of its cases was still worse than predicting none. The calculated gaps of GaN and AlN are 3.15 and 5.61 eV, against a measured 3.43 (Liu et al., MRS Proceedings) and 6.02 (Physical Review B 82, 075208, 2010). So these values are this method's, and aren't known to be a real contact's.", "properties": {}}, "notes": ["with one cell, the barrier is that of the arrangement found, and another search could give a different one", "this face is nonpolar, but the ordered crystal's two sides differ, so the barrier is one side's, and is rough, as the potential's slope in the semiconductor's middle is followed in a straight line to the face", "every interface is clean and at 0 K; the search lets the outer 3 to 4 Å of each crystal mix, which for a reactive metal can take up most or all of the contact, as that may be only 11 Å thick", "the search is short and can miss the lowest arrangement, and the barriers have no image lowering or band bending", "the k-mesh is shifted to leave out the zone's centre, so states at a band's very edge aren't sampled; a negative barrier means that the Fermi level lies in the band, and its size is rough", "VASP supplied the band edges' small steps from the k-mesh to the true extrema, and the spin–orbit shift", "the two mixed elements' chemical potentials differ as the energies of formation of AlN and GaN do, or as nearly as the contact allows", "in choosing the cells, any more or less N than a stoichiometric face has was priced at whichever end of the semiconductor's range of chemical potentials favours it least", "AlGaN₂ is an ordered crystal, which stands for the alloy with equal parts"], "electron_barrier_eV": 1.39, "hole_barrier_eV": 2.79, "hse06_band_gap_eV": 4.18, "interface_energy_J_per_m2": 1.54, "interface_energy_with_no_reservoir_J_per_m2": 1.82, "values_are": "means over the cells", "cells_without_a_result": 0, "barrier_standard_error_eV": 0.27, "barrier_standard_error_is": "from the 0.27 eV by which such a contact's cells usually scatter", "chemical_potentials_against_the_elements_eV": {"Al": -2.6, "Ga": -0.65, "N": -0.65, "Ti": -1.59, "S": -1.59}, "cells": [{"contact_face": "(10-10)", "contact_strains_percent": [4.0, -2.0], "area_angstrom2": 64.1, "formula": "Al36Ga39N76S24Ti25", "electron_barrier_eV": 1.39, "hole_barrier_eV": 2.79, "interface_energy_J_per_m2": 1.54, "rough_electron_barrier_at_the_opposite_face_eV": 1.55, "k_mesh": [4, 4, 1], "largest_force_eV_per_angstrom": 0.113, "relaxation_settled": true, "thickest_mixed_layer_angstrom": 0.0, "contact_atoms": 49, "contact_atoms_over_3.6_angstrom_from_the_semiconductors": 31, "structure_from_the_learned_potential": {"lattice_angstrom": [[6.291, 0.0, 0.0], [0.0, 10.195, 0.0], [-2.043, -3.499, 38.464]], "species": ["Ti", "Ti", "Ti", "Ti", "Ti", "Ti", "S", "S", "S", "S", "S", "S", "Ti", "Ti", "Ti", "Ti", "Ga", "Ga", "N", "N", "Ga", "N", "N", "Ga", "N", "N", "Al", "Al", "Al", "N", "Al", "N", "Ga", "Ga", "N", "N", "N", "N", "Ga", "Ga", "N", "N", "Al", "Al", "Al", "Al", "N", "N", "N", "N", "N", "Ga", "N", "Ga", "Ga", "Ga", "Al", "N", "Al", "N", "Al", "N", "Al", "N", "Ga", "N", "Ga", "N", "Ga", "N", "Ga", "N", "Al", "N", "Al", "N", "Al", "N", "Al", "N", "Ga", "N", "Ga", "N", "Ga", "N", "Ga", "N", "Al", "N", "Al", "N", "Al", "N", "Al", "N", "Ga", "N", "Ga", "N", "Ga", "N", "Ga", "N", "Al", "N", "Al", "N", "Al", "N", "Al", "N", "Ga", "N", "Ga", "N", "Ga", "N", "Ga", "N", "Al", "N", "Al", "N", "Al", "N", "Al", "N", "Ga", "N", "Ga", "N", "Ga", "N", "Ga", "N", "Al", "Al", "Al", "Al", "N", "N", "N", "N", "N", "N", "Ga", "N", "Ga", "Ga", "N", "Ga", "Al", "Al", "N", "Al", "N", "Al", "N", "N", "N", "N", "Ga", "N", "N", "Ga", "Ga", "Ti", "Ti", "Ti", "S", "S", "S", "S", "S", "S", "Ti", "Ti", "Ti", "Ti", "Ti", "Ti", "S", "S", "S", "S", "S", "S", "Ti", "Ti", "Ti", "Ti", "Ti", "Ti", "S", "S", "S", "S", "S", "S"], "cartesian_positions_angstrom": [[1.502, 7.907, -17.357], [4.673, 7.906, -17.337], [1.49, 4.457, -17.291], [1.488, 1.151, -17.32], [4.682, 4.474, -17.251], [4.676, 1.138, -17.273], [6.24, 6.207, -16.322], [6.234, 9.614, -16.31], [6.253, 2.792, -16.15], [3.078, 7.944, -15.452], [3.035, 1.218, -15.394], [3.065, 4.44, -15.317], [4.635, 6.143, -14.363], [1.573, 6.202, -14.323], [4.651, 9.798, -14.323], [1.545, 9.775, -14.272], [3.576, 2.886, -13.505], [5.92, 2.348, -13.302], [6.288, 0.412, -13.234], [6.253, 5.85, -13.208], [6.267, 7.904, -13.092], [3.09, 9.944, -13.079], [3.088, 6.022, -13.045], [3.369, 7.943, -12.814], [3.126, 3.255, -11.611], [0.008, 3.188, -11.562], [6.282, 5.103, -11.44], [3.124, 5.164, -11.366], [0.002, 10.2, -11.315], [0.0, 8.321, -11.215], [3.134, 10.134, -11.193], [3.17, 8.278, -10.987], [1.577, 2.57, -10.58], [4.701, 2.584, -10.539], [4.731, 5.631, -10.461], [1.536, 5.638, -10.46], [4.718, 0.623, -10.457], [1.562, 0.615, -10.446], [1.541, 7.588, -10.321], [4.776, 7.58, -10.276], [1.576, 3.195, -8.729], [4.71, 3.198, -8.71], [1.563, 5.08, -8.632], [4.72, 5.081, -8.626], [1.562, 10.21, -8.598], [4.727, 10.212, -8.598], [1.555, 8.312, -8.554], [4.744, 8.316, -8.531], [3.142, 5.669, -7.74], [6.288, 5.662, -7.723], [3.144, 0.584, -7.727], [0.003, 2.55, -7.76], [-0.001, 0.596, -7.717], [3.139, 2.543, -7.755], [3.144, 7.643, -7.681], [0.009, 7.632, -7.642], [3.146, 0.012, -5.892], [3.145, 8.313, -5.888], [3.145, 5.102, -5.902], [3.144, 3.206, -5.938], [0.0, 0.018, -5.888], [0.001, 8.32, -5.868], [0.0, 5.096, -5.894], [0.0, 3.204, -5.938], [1.573, 7.647, -4.994], [1.573, 5.681, -4.994], [1.573, 2.55, -4.994], [1.573, 0.584, -4.994], [4.718, 7.647, -4.994], [4.718, 5.681, -4.994], [4.718, 2.55, -4.994], [4.718, 0.584, -4.994], [4.718, 0.012, -3.178], [4.718, 8.314, -3.178], [4.718, 5.109, -3.178], [4.718, 3.217, -3.178], [1.573, 0.012, -3.178], [1.573, 8.314, -3.178], [1.573, 5.109, -3.178], [1.573, 3.217, -3.178], [3.145, 7.647, -2.27], [3.145, 5.681, -2.27], [3.145, 2.55, -2.27], [3.145, 0.584, -2.27], [0.0, 7.647, -2.27], [0.0, 5.681, -2.27], [0.0, 2.55, -2.27], [0.0, 0.584, -2.27], [0.0, 0.012, -0.454], [0.0, 8.314, -0.454], [0.0, 5.109, -0.454], [0.0, 3.217, -0.454], [3.145, 0.012, -0.454], [3.145, 8.314, -0.454], [3.145, 5.109, -0.454], [3.145, 3.217, -0.454], [4.718, 7.647, 0.454], [4.718, 5.681, 0.454], [4.718, 2.55, 0.454], [4.718, 0.584, 0.454], [1.573, 7.647, 0.454], [1.573, 5.681, 0.454], [1.573, 2.55, 0.454], [1.573, 0.584, 0.454], [1.573, 0.012, 2.27], [1.573, 8.314, 2.27], [1.573, 5.109, 2.27], [1.573, 3.217, 2.27], [4.718, 0.012, 2.27], [4.718, 8.314, 2.27], [4.718, 5.109, 2.27], [4.718, 3.217, 2.27], [0.0, 7.647, 3.178], [0.0, 5.681, 3.178], [0.0, 2.55, 3.178], [0.0, 0.584, 3.178], [3.145, 7.647, 3.178], [3.145, 5.681, 3.178], [3.145, 2.55, 3.178], [3.145, 0.584, 3.178], [3.145, 0.012, 4.994], [3.145, 8.314, 4.994], [3.145, 5.109, 4.994], [3.145, 3.217, 4.994], [0.0, 0.012, 4.994], [0.0, 8.314, 4.994], [0.0, 5.109, 4.994], [0.0, 3.217, 4.994], [1.57, 7.641, 5.88], [1.564, 5.678, 5.908], [1.567, 2.557, 5.902], [1.569, 0.596, 5.882], [4.721, 7.646, 5.887], [4.724, 5.679, 5.917], [4.722, 2.559, 5.905], [4.727, 0.595, 5.9], [1.571, 10.206, 7.657], [4.752, 10.214, 7.686], [1.542, 5.11, 7.709], [4.732, 5.116, 7.723], [1.564, 8.312, 7.712], [4.732, 8.315, 7.722], [1.548, 3.218, 7.768], [4.724, 3.22, 7.779], [3.14, 0.618, 8.503], [3.125, 5.676, 8.565], [3.139, 7.645, 8.575], [0.046, 0.593, 8.613], [3.134, 2.552, 8.618], [0.008, 7.628, 8.612], [0.002, 5.662, 8.692], [6.279, 2.551, 8.7], [3.189, 0.084, 10.253], [3.13, 5.092, 10.328], [3.143, 8.422, 10.388], [0.058, 10.218, 10.423], [6.288, 8.339, 10.46], [6.26, 5.15, 10.576], [3.104, 3.171, 10.563], [6.256, 3.219, 10.683], [4.749, 0.762, 10.992], [4.598, 5.774, 11.213], [4.69, 7.642, 11.184], [1.65, 5.716, 11.332], [1.676, 0.529, 11.375], [1.55, 7.733, 11.394], [1.535, 2.452, 11.479], [4.637, 2.481, 11.589], [2.561, 9.631, 12.942], [2.846, 6.036, 12.917], [4.272, 7.93, 13.599], [4.181, 4.227, 13.665], [4.137, 1.086, 13.72], [1.047, 2.693, 14.313], [1.053, 6.1, 14.577], [0.974, 9.52, 14.62], [2.579, 4.373, 15.482], [2.596, 7.836, 15.502], [2.571, 1.027, 15.547], [5.756, 4.332, 15.553], [5.737, 1.102, 15.577], [5.759, 7.788, 15.644], [4.197, 9.53, 16.452], [4.161, 2.716, 16.492], [4.187, 6.081, 16.425], [1.022, 1.025, 17.458], [1.039, 4.385, 17.439], [1.063, 7.81, 17.452], [2.605, 2.695, 18.396], [2.612, 6.097, 18.361], [2.612, 9.526, 18.354], [5.753, 2.703, 18.38], [5.759, 6.116, 18.34], [5.759, 9.499, 18.361], [4.181, 0.996, 19.301], [4.181, 4.41, 19.264], [4.168, 7.812, 19.269], [1.038, 2.682, 20.307], [1.042, 6.122, 20.271], [1.049, 9.511, 20.266]]}, "structure_relaxed_in_r2scan": {"lattice_angstrom": [[6.291, 0.0, 0.0], [0.0, 10.195, 0.0], [-2.16, -3.511, 38.471]], "species": ["Ti", "Ti", "Ti", "Ti", "Ti", "Ti", "S", "S", "S", "S", "S", "S", "Ti", "Ti", "Ti", "Ti", "Ga", "Ga", "N", "N", "Ga", "N", "N", "Ga", "N", "N", "Al", "Al", "Al", "N", "Al", "N", "Ga", "Ga", "N", "N", "N", "N", "Ga", "Ga", "N", "N", "Al", "Al", "Al", "Al", "N", "N", "N", "N", "N", "Ga", "N", "Ga", "Ga", "Ga", "Al", "N", "Al", "N", "Al", "N", "Al", "N", "Ga", "N", "Ga", "N", "Ga", "N", "Ga", "N", "Al", "N", "Al", "N", "Al", "N", "Al", "N", "Ga", "N", "Ga", "N", "Ga", "N", "Ga", "N", "Al", "N", "Al", "N", "Al", "N", "Al", "N", "Ga", "N", "Ga", "N", "Ga", "N", "Ga", "N", "Al", "N", "Al", "N", "Al", "N", "Al", "N", "Ga", "N", "Ga", "N", "Ga", "N", "Ga", "N", "Al", "N", "Al", "N", "Al", "N", "Al", "N", "Ga", "N", "Ga", "N", "Ga", "N", "Ga", "N", "Al", "Al", "Al", "Al", "N", "N", "N", "N", "N", "N", "Ga", "N", "Ga", "Ga", "N", "Ga", "Al", "Al", "N", "Al", "N", "Al", "N", "N", "N", "N", "Ga", "N", "N", "Ga", "Ga", "Ti", "Ti", "Ti", "S", "S", "S", "S", "S", "S", "Ti", "Ti", "Ti", "Ti", "Ti", "Ti", "S", "S", "S", "S", "S", "S", "Ti", "Ti", "Ti", "Ti", "Ti", "Ti", "S", "S", "S", "S", "S", "S"], "cartesian_positions_angstrom": [[1.533, 7.93, -17.347], [4.696, 7.927, -17.339], [1.535, 4.467, -17.301], [1.532, 1.192, -17.308], [4.702, 4.542, -17.309], [4.691, 1.125, -17.336], [6.274, 6.234, -16.334], [6.272, 9.641, -16.335], [6.269, 2.82, -16.257], [3.104, 7.966, -15.431], [3.055, 1.202, -15.426], [3.096, 4.483, -15.349], [4.668, 6.201, -14.402], [1.582, 6.17, -14.374], [4.679, 9.73, -14.344], [1.554, 9.808, -14.309], [3.588, 2.889, -13.519], [6.001, 2.395, -13.336], [6.306, 0.432, -13.235], [6.267, 5.86, -13.185], [6.267, 7.883, -13.1], [3.156, 9.949, -13.073], [3.124, 6.027, -13.03], [3.137, 7.943, -12.829], [3.146, 3.262, -11.567], [0.009, 3.204, -11.513], [6.284, 5.112, -11.438], [3.132, 5.177, -11.371], [0.007, 10.225, -11.343], [-0.006, 8.344, -11.23], [3.148, 10.145, -11.211], [3.138, 8.294, -10.976], [1.584, 2.582, -10.583], [4.712, 2.592, -10.544], [4.735, 5.652, -10.442], [1.538, 5.654, -10.44], [4.728, 0.634, -10.444], [1.571, 0.627, -10.441], [1.52, 7.6, -10.317], [4.758, 7.6, -10.318], [1.581, 3.199, -8.708], [4.713, 3.205, -8.693], [1.564, 5.086, -8.635], [4.721, 5.093, -8.633], [1.563, 10.216, -8.616], [4.729, 10.216, -8.616], [1.542, 8.318, -8.535], [4.743, 8.318, -8.536], [3.142, 5.678, -7.73], [6.289, 5.669, -7.711], [3.146, 0.588, -7.723], [0.005, 2.553, -7.764], [0.0, 0.601, -7.712], [3.143, 2.547, -7.756], [3.143, 7.649, -7.695], [-0.002, 7.636, -7.646], [3.146, 0.012, -5.903], [3.145, 8.313, -5.884], [3.145, 5.105, -5.91], [3.145, 3.209, -5.925], [0.0, 0.019, -5.898], [-0.0, 8.321, -5.858], [-0.0, 5.097, -5.9], [0.001, 3.205, -5.927], [1.573, 7.647, -4.994], [1.573, 5.681, -4.994], [1.573, 2.55, -4.994], [1.573, 0.584, -4.994], [4.718, 7.647, -4.994], [4.718, 5.681, -4.994], [4.718, 2.55, -4.994], [4.718, 0.584, -4.994], [4.718, 0.012, -3.178], [4.718, 8.314, -3.178], [4.718, 5.109, -3.178], [4.718, 3.217, -3.178], [1.573, 0.012, -3.178], [1.573, 8.314, -3.178], [1.573, 5.109, -3.178], [1.573, 3.217, -3.178], [3.145, 7.647, -2.27], [3.145, 5.681, -2.27], [3.145, 2.55, -2.27], [3.145, 0.584, -2.27], [0.0, 7.647, -2.27], [0.0, 5.681, -2.27], [0.0, 2.55, -2.27], [0.0, 0.584, -2.27], [0.0, 0.012, -0.454], [0.0, 8.314, -0.454], [0.0, 5.109, -0.454], [0.0, 3.217, -0.454], [3.145, 0.012, -0.454], [3.145, 8.314, -0.454], [3.145, 5.109, -0.454], [3.145, 3.217, -0.454], [4.718, 7.647, 0.454], [4.718, 5.681, 0.454], [4.718, 2.55, 0.454], [4.718, 0.584, 0.454], [1.573, 7.647, 0.454], [1.573, 5.681, 0.454], [1.573, 2.55, 0.454], [1.573, 0.584, 0.454], [1.573, 0.012, 2.27], [1.573, 8.314, 2.27], [1.573, 5.109, 2.27], [1.573, 3.217, 2.27], [4.718, 0.012, 2.27], [4.718, 8.314, 2.27], [4.718, 5.109, 2.27], [4.718, 3.217, 2.27], [0.0, 7.647, 3.178], [0.0, 5.681, 3.178], [0.0, 2.55, 3.178], [0.0, 0.584, 3.178], [3.145, 7.647, 3.178], [3.145, 5.681, 3.178], [3.145, 2.55, 3.178], [3.145, 0.584, 3.178], [3.145, 0.012, 4.994], [3.145, 8.314, 4.994], [3.145, 5.109, 4.994], [3.145, 3.217, 4.994], [0.0, 0.012, 4.994], [0.0, 8.314, 4.994], [0.0, 5.109, 4.994], [0.0, 3.217, 4.994], [1.569, 7.642, 5.894], [1.566, 5.683, 5.893], [1.567, 2.557, 5.916], [1.57, 0.598, 5.871], [4.722, 7.646, 5.898], [4.723, 5.682, 5.904], [4.721, 2.559, 5.92], [4.725, 0.598, 5.89], [1.57, 10.21, 7.664], [4.746, 10.216, 7.696], [1.549, 5.115, 7.711], [4.732, 5.122, 7.729], [1.561, 8.314, 7.706], [4.732, 8.316, 7.71], [1.549, 3.222, 7.758], [4.724, 3.223, 7.771], [3.137, 0.624, 8.501], [3.127, 5.684, 8.557], [3.14, 7.65, 8.592], [0.042, 0.601, 8.595], [3.134, 2.556, 8.635], [0.004, 7.635, 8.637], [0.008, 5.674, 8.66], [6.28, 2.554, 8.71], [3.176, 0.081, 10.272], [3.137, 5.114, 10.353], [3.146, 8.418, 10.361], [0.052, 10.226, 10.426], [6.28, 8.35, 10.461], [6.275, 5.163, 10.566], [3.119, 3.187, 10.54], [6.258, 3.227, 10.637], [4.745, 0.804, 10.948], [4.629, 5.785, 11.173], [4.673, 7.64, 11.208], [1.639, 5.727, 11.31], [1.655, 0.555, 11.342], [1.556, 7.74, 11.419], [1.539, 2.468, 11.461], [4.644, 2.493, 11.576], [2.469, 9.671, 13.006], [2.77, 6.042, 12.983], [4.143, 7.95, 13.619], [4.118, 4.236, 13.64], [4.088, 1.065, 13.682], [0.982, 2.704, 14.369], [0.96, 6.126, 14.592], [0.853, 9.525, 14.635], [2.498, 4.428, 15.426], [2.488, 7.885, 15.519], [2.486, 0.954, 15.5], [5.673, 4.344, 15.573], [5.651, 1.14, 15.592], [5.686, 7.784, 15.669], [4.117, 9.534, 16.468], [4.059, 2.73, 16.507], [4.085, 6.104, 16.434], [0.967, 1.043, 17.454], [0.997, 4.402, 17.435], [0.965, 7.82, 17.472], [2.532, 2.697, 18.482], [2.533, 6.132, 18.414], [2.536, 9.525, 18.358], [5.668, 2.737, 18.339], [5.685, 6.101, 18.31], [5.695, 9.522, 18.347], [4.113, 1.013, 19.288], [4.106, 4.425, 19.275], [4.105, 7.828, 19.262], [0.936, 2.708, 20.296], [0.942, 6.122, 20.254], [0.966, 9.525, 20.238]]}}], "notes_on_the_results": {"notes": ["the search could add or remove atoms at the chemical potentials given, as if from a reservoir, and the interface energy includes what that gained; had the two crystals been their only source, with pure elements left over or the alloy's proportions shifted, the same cells would give 1.82 J/m², or less if those elements reacted in turn"]}, "run_times": ["structure search with the learned potential PET-MAD (200 atoms): 688 s on 16 vCPUs (AMD EPYC).", "r²SCAN relaxation in our DFT code (200 atoms): 395 s on 16 vCPUs (Intel Xeon).", "r²SCAN single point in our DFT code (200 atoms): 2,446 s on 16 vCPUs (Intel Xeon)."]}